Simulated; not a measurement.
{"formula": "K4MnF6", "space_group": "R-3c", "property": "magnetic ground state among collinear orders", "method": {"name": "r²SCAN+U (U = 1.7 eV on Mn)", "program": "dft", "known_error": "On oxides and halides with a U in our tests, it told rightly whether a magnet has a net moment or is an antiferromagnet in 158 of 184, missed measured ordered moments by 0.3 μB on average, and gave an order to 10 of 11 that really have none. Its competing phases and elements may have used any of our builds. Put on one zero, their energies agreed within 0.13 meV per atom in nine of ten, but about one magnetic run in fifty ended in another state."}, "notes": ["The moments are spins alone, and a site's is that within a sphere whose radius is about 0.4 of its atom's shortest bond.", "In our tests on five chlorides and bromides, the gap in r²SCAN with a U was up to 1.5 eV too narrow. We have tested no fluoride, whose gap may be several eV too narrow."], "caution": "Some of these results are doubtful; see the notes after them.", "values": {"magnetic_order": "ferromagnetic", "kind_of_order_is_decided_in_this_method": false, "net_moment_μB_per_formula_unit": 5.0, "magnetisation_T": 0.31, "site_moments_μB": {"Mn": 4.26, "F": 0.03}, "list_of_orders": [{"order": "spins opposed in all of the Mn–Mn pairs at 6.21 Å and none at 7.20 Å", "energy_meV_per_magnetic_atom": -0.1}, {"order": "spins opposed in 1/3 of the Mn–Mn pairs at 6.21 Å and 2/3 at 7.20 Å", "energy_meV_per_magnetic_atom": 0.0}, {"order": "spins opposed in half of the Mn–Mn pairs at 6.21 Å and all at 7.20 Å", "energy_meV_per_magnetic_atom": 0.0}, {"order": "spins opposed in half of the Mn–Mn pairs at 6.21 Å and 1/3 at 7.20 Å", "energy_meV_per_magnetic_atom": 0.0}, {"order": "parallel spins", "energy_meV_per_magnetic_atom": 0}]}, "structure": {"cell": {"a": 10.122, "c": 12.628}, "sites": [["K", "6a", 0, 0, 0.25], ["K", "18e", 0.3647, 0, 0.25], ["Mn", "6b", 0, 0, 0], ["F", "36f", 0.025, 0.1821, 0.4019]], "relaxed_in": "r²SCAN+U (U = 1.7 eV on Mn)", "starting_structure": "a calculated one from the Alexandria database"}, "ground_state": {"method": "r²SCAN+U", "program": "dft", "energy_above_hull_meV_per_atom": 8}, "notes_on_the_results": {"notes": ["By their coarse meshes of k-points, the list's energies can be several meV off.", "The lowest orders that were compared lie within 1 meV per magnetic atom of each other, so in this method the crystal would order only below about 10 K, if at all, unless other pairs of spins couple more strongly.", "The magnetic order is undecided, since the lowest states are too close to rank with confidence. One of them has opposed spins and no net moment, and the values are for another.", "No state is clearly lower than this one, of those found from six collinear starts. The list's distances and energies, per Mn, are from rougher runs with fewer k-points, on the structure relaxed from parallel spins. With the full k-points, and relaxed only where that promised a gain, the best other state lies 0.1 meV per Mn lower. That is so slight that parallel spins are shown by convention. The gap depends on the order: in r²SCAN+U and on the same k-points, another state, with opposed spins and no net moment, has a gap that is 0.13 eV wider. The list leaves out further states, from 0.0 up."]}}